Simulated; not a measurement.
{"formula": "DyRuSi", "space_group": "Pnma", "property": "plasma frequency and Fermi velocity", "method": {"name": "r²SCAN", "program": "Our DFT code and BoltzTraP2 26.3.1", "known_error": "In our tests on 28 metals, its plasma frequencies missed the measured ones by 13% in the median and were mostly too high, most of all in the magnets Fe and FeSn, at 1.7 and 2.6 times the measured."}, "notes": ["BoltzTraP2 interpolated the bands from 176 irreducible k-points. The sums over the Fermi surface are at 300 K, without spin–orbit coupling. The plasma frequency is Drude's, unscreened. All electrons are taken to have one mean free path λ, which isn't calculated. Correlations that make electrons heavier are left out.", "The remaining notes are on the crystal's structure and ground state.", "A real form can lie above another if it is made at high pressure or temperature. DFT can also misrank two forms, as r²SCAN puts rutile above anatase, and hcp Co above bcc.", "Dy is calculated as trivalent, with its 4f electrons held in the core, so their moment and levels are left out. Its PAW file is pslibrary's, regenerated with an added f projector that was set by agreement with VASP."], "caution": "The crystal's structure or ground state is in some doubt; see the notes after the results.", "values": {"plasma_frequency_eV": 2.89, "rms_fermi_velocity_1e5_m_per_s": 2.7, "resistivity_times_mean_free_path_1e-16_ohm_m2": 17.7, "lowest_plasma_frequency_eV": 2.06, "highest_plasma_frequency_eV": 3.59, "resistivity_times_mean_free_path_along_best_axis_1e-16_ohm_m2": 12.7, "resistivity_times_mean_free_path_along_worst_axis_1e-16_ohm_m2": 29.1}, "structure": {"cell": {"a": 6.982, "b": 4.337, "c": 7.013}, "sites": [["Dy", "4c", 0.0165, 0.25, 0.1865], ["Ru", "4c", 0.3481, 0.25, 0.9326], ["Si", "4c", 0.1941, 0.25, 0.6064]], "relaxed_in": "r²SCAN", "starting_structure": "a calculated one from the Materials Project"}, "ground_state": {"method": "r²SCAN", "program": "our DFT code", "energy_above_hull_meV_per_atom": 7, "magnetic_order_without_4f_moments": "none"}, "notes_on_the_results": {"notes": ["The plasma frequency is 3.59 eV along b, 2.83 along c and 2.06 along a, with a root mean square of 2.89. On their own k-mesh, these sums have 0.78 states per eV and atom at the Fermi level.", "The resistivity times λ is 12.7 × 10⁻¹⁶ Ω m² along b, 17.6 along c and 29.1 along a, with a harmonic mean of 17.7.", "The remaining notes are on the crystal's structure and ground state.", "The crystal lies 7 meV per atom above another structure of this formula, one built by analogy with a form of GdRuSi, in space group P4/nmm."]}, "run_times": {"this_property": ["Our DFT code, r²SCAN single point with band energies, 3 runs (12 atoms, 192 k-points): from 11 s (bands at 72 k-points) to 11 s (bands at 320 k-points) on 16 vCPUs (AMD EPYC), summing to 33 s.", "BoltzTraP2, band interpolation and Boltzmann transport, 2 runs (12 atoms, 6 bands): 3 s (176 irreducible k-points) and 4 s (72 irreducible k-points) on 4 vCPUs (AMD EPYC).", "Together these used 9.3 vCPU-minutes."]}}